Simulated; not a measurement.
{"what": "The passage of one F atom through monolayer 1H-WS₂ with no defect.", "series": ["Non-metal atoms through monolayer 1H-WS₂ with no defect (the atom changes)", "F atoms through openings in monolayer 1H-WS₂ (the opening changes)", "F atoms through sheets with no defect (the sheet changes)"], "method": "Plane-wave PAW DFT in VASP 6.6.1, with Gaussian smearing of 0.01 eV, and a correction of the energy for the cell's dipole. Structures, and every value that names no other method, are from r²SCAN+rVV10 on Γ alone, at its own lattice constant. Structures, paths and vibrations are on quicker settings (450 eV, coarser grids and softer datasets), and the values under energies are single points at 500 eV. At each minimum and top the next lower total moment was tried too. So was the next higher, if the free guest and the empty sheet have that much, if moments were opposed, or if the gap for turning a spin was under 1.2 eV. Where a low-lying state had two or more unpaired electrons on separate atoms, one start with those opposed was tried as well. The values of HSE06+D3(BJ), rev-vdW-DF2, RPBE+D3(0) are single points at those structures, from r²SCAN+rVV10's lowest spin state and any of another total within 0.4 eV, and not their own minima or saddles. D3 is added by the library dftd3, with no three-body term. Each value under energies includes the change that r²SCAN+rVV10 gave on a shifted 2×2 k-mesh. The periodic cell is neutral, with one guest, and the sheet free-standing, with no substrate or field. Spin is collinear, with no spin–orbit coupling. Energies are static, with no zero-point or thermal terms, except where they say so.", "search": "The learned potential PET-MAD-S 1.6 proposed the structures: it dropped the atom on up to ten spots of each face (or of one, where they're alike) and put it at 16 random places in the sheet, all within 2.4 Å of the cell's middle, and relaxed 1 way through, of which 1 had its minima relaxed in DFT. The minima and tops given here were then relaxed in r²SCAN+rVV10, with every atom free and the cell fixed, by our own optimiser. A hop's images were roughly relaxed across it, each with a spring to its proposed place, and its saddle was then converged with no spring. A saddle's order was tested only in the guest's own vibrations. The atom was also dropped on any of the usual sites that those lacked in r²SCAN+rVV10 itself, and straight over the potential's best landing if that lay within the sheet and no other drop had reached it. The path is the lowest over all those hops, which may be joined through copies by symmetry. Hops that looked far lower than the highest weren't climbed. No path was tried on which the atom stays behind in place of one of the sheet's, or carries one away, so a lower route may exist.", "lab_check": "This kind missed its only measured barrier: r²SCAN+rVV10 gives 4.2 eV for H through flat graphene, four times the 1.0 eV that one lab infers for it (Sun et al., arXiv:1912.09220), perhaps of another process. H's binding to graphene is within 3% of a value inferred from its lifetime on graphite, and Si's bond in graphene's vacancy within 4% of its imaged length. Six of seven observed sites or moments are right. The exception is H on h-BN, which is seen on B in a thin film, and here rests unbonded. Nothing is checked for the chalcogenides, or for a barrier at a defect.", "known_errors": "The search can miss a lower path or minimum. Two random cases that were searched again, harder and from another seed, gave the same within 1 meV, which is too few to say how often. The cell's size is still untested for atoms. The other functionals are at the main one's lattice constant, so part of their spread is strain. In graphene and h-BN, RPBE gains about 0.8 eV for each Å by which the sheet's bonds lengthen in all, which can be most of a low barrier, and rev-vdW-DF2 a third of that. ", "definitions": "A minimum counts if the guest has pulled none of the sheet's atoms from its place, or else only where no other was found. A landing is the lowest such one that an atom dropped from that side relaxed into, which can lie within the sheet, or any lower one on the paths at over 2.1 Å from the middle on that side, if the way from there has the same top. A barrier is the path's top over that landing, so it leaves out the energy to get away again afterwards. The binding energy is the free atom's and the empty sheet's, less that of the deepest minimum that counts, which needn't lie on the path. A height is over the sheet's middle plane, as that lies about the atom.", "empty_sheet": {"cell": "W27S54", "lattice_constant_A": 3.175, "faces_are_alike": true, "widest_straight_channel_radius_to_the_nuclei_A": 1.83, "cell_moment_muB": 0, "gap_between_the_cells_levels_at_Γ_eV": {"r²SCAN+rVV10": 1.95, "HSE06+D3(BJ)": 2.32}}, "free_atom_moment_muB": {"r²SCAN+rVV10": 1.0, "HSE06+D3(BJ)": 1.0, "rev-vdW-DF2": 1.0, "RPBE+D3(0)": 1.0}, "outcome": "In r²SCAN+rVV10 the top lies 2.2 eV over the free atom, so a landed atom leaves the sheet more easily than it passes, unless leaving has as high a barrier, which wasn't calculated.", "energies": {"barrier_from_above_eV": {"r²SCAN+rVV10": 3.54, "HSE06+D3(BJ)": 3.62, "rev-vdW-DF2": 3.43, "RPBE+D3(0)": 3.92}, "binding_energy_eV": {"r²SCAN+rVV10": 1.31, "HSE06+D3(BJ)": 1.04, "rev-vdW-DF2": 1.68, "RPBE+D3(0)": 1.4}, "top_over_the_free_atom_eV": {"r²SCAN+rVV10": 2.22, "HSE06+D3(BJ)": 2.58, "rev-vdW-DF2": 1.75, "RPBE+D3(0)": 2.52}, "deepest_minimum_over_half_a_molecule_of_F₂_eV": {"r²SCAN+rVV10": -0.47, "HSE06+D3(BJ)": -0.28, "rev-vdW-DF2": -0.5, "RPBE+D3(0)": -0.42}, "top_over_half_a_molecule_of_F₂_eV": {"r²SCAN+rVV10": 3.07, "HSE06+D3(BJ)": 3.34, "rev-vdW-DF2": 2.93, "RPBE+D3(0)": 3.5}}, "agreement": {"barrier_from_above": "The 4 functionals span 0.49 eV (14% of r²SCAN+rVV10's value), and agree on the sign.", "binding_energy": "The 4 functionals span 0.64 eV (49% of r²SCAN+rVV10's value), and agree on the sign.", "top_over_the_free_atom": "The 4 functionals span 0.83 eV (37% of r²SCAN+rVV10's value), and agree on the sign."}, "the_guest's_vibrations_per_cm": {"about": "Harmonic, and negative where imaginary. The sheet is held still, so the top's lowest, which is taken as the one along the path, can be real. Those under about 100, or 200 for H, are within the noise.", "at_the_landing_from_above": [62, 82, 278], "at_the_top": [-207, 388, 391]}, "what_zero_point_energy_would_add_to_the_barrier_eV": 0.02, "rates": {"about": "Passages a second of an atom at the upper landing, by harmonic transition-state theory with no tunnelling: the prefactor times exp(−barrier/kT). The prefactor has only the guest's own vibrations and zero-point energy, with the sheet held still and soft or imaginary modes taken as at least 50 cm⁻¹, so it's rough, by a factor of ten or more. It leaves out getting away on the far side, and the atom's leaving, pairing or etching the sheet by easier ways.", "at_25_C": {"log10_of_the_prefactor_per_s": 11.4, "log10_of_the_rate_per_s": {"r²SCAN+rVV10": -48.5, "HSE06+D3(BJ)": -49.8, "rev-vdW-DF2": -46.6, "RPBE+D3(0)": -54.9}, "spread_in_decades": 8.3}, "at_400_C": {"log10_of_the_prefactor_per_s": 11.4, "log10_of_the_rate_per_s": {"r²SCAN+rVV10": -15.1, "HSE06+D3(BJ)": -15.7, "rev-vdW-DF2": -14.3, "RPBE+D3(0)": -17.9}, "spread_in_decades": 3.7}}, "landing_from_above": {"height_A": 3.28, "nearest_neighbours_A": {"S": [1.88]}, "moment_in_the_guest's_paw_sphere_muB": 0.29, "guest_bader_charge_e": -0.53, "largest_move_of_a_sheet_atom_A": 0.04, "cell_moment_muB": {"r²SCAN+rVV10": 1.0, "HSE06+D3(BJ)": 1.0, "rev-vdW-DF2": 1.0, "RPBE+D3(0)": 1.0}, "gap_between_the_cells_levels_at_Γ_eV": {"r²SCAN+rVV10": 0.85, "HSE06+D3(BJ)": 1.43}}, "top_of_the_path": {"height_A": 1.48, "nearest_neighbours_A": {"S": [2.22, 2.22, 2.22], "W": [2.34, 2.35, 2.35]}, "moment_in_the_guest's_paw_sphere_muB": 0.09, "guest_bader_charge_e": -0.74, "largest_move_of_a_sheet_atom_A": 0.4, "cell_moment_muB": {"r²SCAN+rVV10": 1.0, "HSE06+D3(BJ)": 1.0, "rev-vdW-DF2": 1.0, "RPBE+D3(0)": 1.0}, "gap_between_the_cells_levels_at_Γ_eV": {"r²SCAN+rVV10": 0.41, "HSE06+D3(BJ)": 0.84}, "energy_of_deforming_the_sheet_alone_eV": 2.11}, "path": {"about": "From above to below, in r²SCAN+rVV10 on the quicker settings and the coarser mesh. Energies count from the landing from above, and the images' include the smearing's entropy. Images are only roughly relaxed, on springs, and can lie a few per cent over a saddle. Of two humps in a hop that mirror each other only one was climbed.", "steps": [{"minimum_eV": 0.0, "height_A": 3.28, "nearest_neighbours_A": {"S": [1.88]}}, {"hop": "climbed", "top_eV": 3.48, "images_height_A": [3.28, 3.36, 3.33, 3.19, 3.1, 2.98, 2.46, 1.95, 1.48, 0.94, 0.43, -0.0], "images_eV": [0.0, 0.03, 0.02, 0.01, 0.26, 0.45, 1.71, 2.94, 3.48, 2.93, 2.11, 1.8], "images_cell_moment_muB": [1.0, 1.0, 1.0, 1.0, 1.0, 1.0, 1.0, 1.0, 1.0, 1.0, 1.0, 1.0]}, {"minimum_eV": 1.8, "height_A": -0.0, "nearest_neighbours_A": {"W": [2.03, 2.03, 2.03]}}, {"hop": "a copy of another by symmetry", "top_eV": 3.48, "images_height_A": [0.0, -0.43, -0.94, -1.48, -1.95, -2.46, -2.98, -3.1, -3.19, -3.33, -3.36, -3.28], "images_eV": [1.8, 2.11, 2.93, 3.48, 2.94, 1.71, 0.45, 0.26, 0.01, 0.02, 0.03, 0.0], "images_cell_moment_muB": [1.0, 1.0, 1.0, 1.0, 1.0, 1.0, 1.0, 1.0, 1.0, 1.0, 1.0, 1.0]}, {"minimum_eV": 0.0, "height_A": -3.28, "nearest_neighbours_A": {"S": [1.88]}}]}, "structures": {"about": "Cartesian positions in Å, from r²SCAN+rVV10, of the guest and then of 24 of the sheet's atoms about its way.", "cell": [[14.286, 8.248, 0.0], [-14.286, 8.248, 0.0], [0.0, 0.0, 17.0]], "empty": ["W 3.17 1.83 0.00", "W 0.00 1.83 0.00", "S 1.59 0.92 1.56", "S 1.59 0.92 -1.56", "S 0.00 3.67 1.56", "S 0.00 3.67 -1.56", "W -3.17 -3.67 0.00", "S -1.59 -4.58 1.56", "S -1.59 -4.58 -1.56", "W 0.00 -3.67 0.00", "W -1.59 -0.92 0.00", "S 0.00 -1.83 1.56", "S 0.00 -1.83 -1.56", "W 1.59 -0.92 0.00", "S 3.17 -1.83 1.56", "S 3.17 -1.83 -1.56", "W -4.76 -0.92 0.00", "S -3.17 -1.83 1.56", "S -3.17 -1.83 -1.56", "S -4.76 0.92 1.56", "S -4.76 0.92 -1.56", "W -3.17 1.83 0.00", "S -1.59 0.92 1.56", "S -1.59 0.92 -1.56"], "landing_from_above": ["F -0.61 -2.19 3.28", "W 3.18 1.84 0.00", "W 0.00 1.83 0.00", "S 1.59 0.92 1.56", "S 1.59 0.92 -1.56", "S 0.00 3.67 1.56", "S 0.00 3.66 -1.56", "W -3.18 -3.67 0.00", "S -1.59 -4.59 1.56", "S -1.59 -4.58 -1.56", "W -0.01 -3.67 0.01", "W -1.59 -0.92 0.01", "S -0.02 -1.84 1.53", "S 0.00 -1.83 -1.56", "W 1.59 -0.91 -0.01", "S 3.18 -1.83 1.56", "S 3.18 -1.83 -1.56", "W -4.77 -0.92 0.00", "S -3.19 -1.83 1.56", "S -3.17 -1.83 -1.56", "S -4.76 0.91 1.56", "S -4.76 0.92 -1.56", "W -3.17 1.83 0.00", "S -1.59 0.92 1.57", "S -1.59 0.92 -1.55"], "top_of_the_path": ["F 0.00 0.00 1.59", "W 3.30 1.91 0.00", "W 0.00 1.92 0.24", "S 1.92 1.11 1.68", "S 1.56 0.90 -1.32", "S 0.00 3.78 1.68", "S 0.00 3.58 -1.46", "W -3.17 -3.67 0.02", "S -1.61 -4.69 1.55", "S -1.61 -4.59 -1.59", "W 0.00 -3.82 0.00", "W -1.66 -0.96 0.24", "S 0.00 -2.22 1.68", "S 0.00 -1.80 -1.32", "W 1.66 -0.96 0.24", "S 3.27 -1.89 1.68", "S 3.10 -1.79 -1.46", "W -4.77 -0.91 0.02", "S -3.27 -1.89 1.68", "S -3.10 -1.79 -1.46", "S -4.87 0.95 1.55", "S -4.78 0.90 -1.59", "W -3.30 1.91 0.00", "S -1.92 1.11 1.68", "S -1.56 0.90 -1.32"]}, "run_times": ["r²SCAN+rVV10 relaxations of the perfect sheet's unit in VASP, at eight lattice constants (3 atoms): 508 s on 32 vCPUs (AMD EPYC).", "r²SCAN+rVV10 relaxation in VASP, with any trials of other spin states, 6 runs (81 to 82 atoms): 286 to 4,471 s each on 32 vCPUs (AMD EPYC, Intel Xeon).", "a search for resting places and paths, by the learned potential PET-MAD-S 1.6 (82 atoms): 596 s on 8 vCPUs (AMD EPYC).", "r²SCAN+rVV10 relaxation of one image across its path, in VASP, 10 runs (82 atoms): 1,321 to 5,625 s each on 16 vCPUs (AMD EPYC, Intel Xeon).", "r²SCAN+rVV10 search for a saddle in VASP, with the guest's vibrations and any trials of other spin states there (82 atoms): 2,547 s on 32 vCPUs (AMD EPYC).", "single points in VASP, with any trials of other spin states, by r²SCAN+rVV10, rev-vdW-DF2, RPBE+D3(0), 3 runs (81 to 82 atoms): 3,449 to 14,476 s each on 16 vCPUs (AMD EPYC).", "single points in VASP, with any trials of other spin states, by r²SCAN+rVV10, HSE06+D3(BJ), 3 runs (81 to 82 atoms): 1,791 to 7,631 s each on 32 vCPUs (AMD EPYC, Intel Xeon).", "single points in VASP, with any trials of other spin states, by r²SCAN+rVV10 (81 atoms): 642 s on 16 vCPUs (AMD EPYC).", "the guest's vibrations by finite differences, in r²SCAN+rVV10, in VASP (82 atoms): 3,778 s on 16 vCPUs (AMD EPYC).", "single points in VASP, with any trials of other spin states, by r²SCAN+rVV10, rev-vdW-DF2, RPBE+D3(0), 2 runs (1 to 2 atoms): 341 to 877 s each on 8 vCPUs (AMD EPYC).", "single points in VASP, with any trials of other spin states, by r²SCAN+rVV10, HSE06+D3(BJ), 2 runs (1 to 2 atoms): 281 to 511 s each on 8 vCPUs (AMD EPYC).", "single points in VASP, with any trials of other spin states, by r²SCAN+rVV10 (1 atoms): 207 s on 8 vCPUs (AMD EPYC).", "r²SCAN+rVV10 relaxation in VASP, with any trials of other spin states (2 atoms): 161 s on 8 vCPUs (Intel Xeon)."]}